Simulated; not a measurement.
{"formula": "CrTa2Te2Se4", "space_group": "Pc", "property": "magnetic ground state among collinear orders", "method": {"name": "r²SCAN+rVV10", "program": "dft", "known_error": "On metals of V to Ni other than oxides and halides in our tests, it told rightly whether a magnet has a net moment or is an antiferromagnet in 82 of 96, made strong magnets' net moments 14% too large on average, and gave moments to 13 of 22 that have no magnetic order. Its competing phases and elements may have used any of our builds. Put on one zero, their energies agreed within 0.13 meV per atom in nine of ten, but about one magnetic run in fifty ended in another state."}, "notes": ["The moments are spins alone, and a site's is that within a sphere whose radius is about 0.4 of its atom's shortest bond.", "A label such as Ta2 counts that element's sites, in the structure's order.", "The values with spin–orbit coupling rest on a further run, with no atom moved and the spins started along c. All the others leave it out.", "The polarisation is averaged over about 0.1 eV.", "Moments that are too large can reverse the polarisation's sign, as they do in iron.", "In our tests, without rVV10, r²SCAN made most magnetic metals' net moments too large, a few by over half. A weak moment can be several times too large, and even a large one may not be real.", "Without a U, r²SCAN+rVV10 can turn an insulating sulfide or selenide with moments into a metal, as r²SCAN did GaV₄S₈ in our tests, though most such metals had no gap in HSE06 either."], "caution": "Some of these results are doubtful; see the notes after them.", "structure": {"cell": {"a": 20.341, "b": 3.49, "c": 6.006, "beta": 95.79}, "sites": [["Cr", "2a", 0, 0.2465, 0], ["Ta", "2a", 0.3388, 0.25, 0.4465], ["Ta", "2a", 0.6603, 0.25, 0.2214], ["Te", "2a", 0.0889, 0.2493, 0.3651], ["Te", "2a", 0.9112, 0.249, 0.3042], ["Se", "2a", 0.2569, 0.25, 0.0845], ["Se", "2a", 0.4207, 0.25, 0.1403], ["Se", "2a", 0.5785, 0.25, 0.5274], ["Se", "2a", 0.7423, 0.25, 0.5833]], "relaxed_in": "r²SCAN+rVV10", "starting_structure": "a calculated one from the Alexandria database"}, "values": {"magnetic_order": "ferrimagnetic", "kind_of_order_is_decided_in_this_method": false, "net_moment_μB_per_formula_unit": 0.02, "magnetisation_T": 0.001, "site_moments_μB": {"Cr": [2.82, -2.82], "Ta2": -0.38, "Ta1": 0.38, "Te2": [0.08, -0.08], "Te1": [0.08, -0.08]}, "spin_polarisation_at_fermi_level_percent": 0, "with_spin_orbit": {"sizes_of_spin_moments_μB": {"Cr": 2.83, "Ta": 0.37}}, "without_it_on_the_same_k_points": {"sizes_of_spin_moments_μB": {"Cr": 2.82, "Ta": 0.39}}, "list_of_orders_from_another_structure_or_filling": [{"order": "spins opposed in 2/3 of the Cr–Cr pairs at 3.48 Å and 1/3 at 6.03 Å (0.1 μB on Ta)", "energy_meV_per_magnetic_atom": -61}, {"order": "spins opposed in 2/3 of the Cr–Cr pairs at 3.48 Å and 1/3 at 6.03 Å (no moment on Ta)", "energy_meV_per_magnetic_atom": -61}, {"order": "spins opposed in 2/3 of the Cr–Cr pairs at 3.48 Å and 2/3 at 6.03 Å (0.1 μB on Ta)", "energy_meV_per_magnetic_atom": -43}, {"order": "Cr opposed to Ta (spins opposed in none of the Cr–Cr pairs at 3.48 Å, none at 6.03 Å, none of the Ta1–Ta2 pairs at 6.84 Å and all of the Cr–Ta2 pairs at 6.91 Å)", "energy_meV_per_magnetic_atom": -0.8}, {"order": "parallel spins", "energy_meV_per_magnetic_atom": 0}]}, "ground_state": {"method": "r²SCAN+rVV10", "program": "dft", "energy_above_hull_meV_per_atom": 62}, "notes_on_the_results": {"notes": ["Another order lies about as low in the rougher runs, and the net moment is small, so the kind of order isn't decided.", "By their coarse meshes of k-points, the list's energies can be several meV off.", "The runs in the list of orders had another structure, spin state or filling of the orbitals than the ground state, so their energies don't measure the coupling of its spins.", "The crystal's structure is within 0.1 Å of space group R3m.", "The crystal's relaxation began in space group P3m1 with 9 atoms in the primitive cell, and didn't keep that symmetry.", "Its opposed Cr and Ta moments are equal, as in an antiferromagnet, and it counts as ferrimagnetic only because no symmetry relates their sites. Spins are opposed in all of the Cr–Cr pairs at 3.46 Å and in none of the Ta1–Ta1 pairs at 3.47 Å.", "This is the lowest state found from 28 collinear starts. The list's distances and energies, per Cr or Ta atom, are from rougher runs with fewer k-points, on one structure from earlier in the search, far from the final one. The order that ends lowest has 2/3 of Cr–Cr at 3.48 Å, 1/3 at 6.03 Å, all of Ta1–Ta2 at 6.84 Å and half of Cr–Ta2 at 6.91 Å opposed. With the two compared states relaxed and with the full k-points, this state lies 71 meV per Cr or Ta atom below parallel spins. The list leaves out further states, from −0.9 up.", "Parallel spins gain 29 meV per Cr or Ta atom on leaving the crystal's symmetry, under which the electrons share a degenerate level's orbitals equally. That comes from filling some of those orbitals rather than others, together with the distortion, and mostly from the filling if the atoms hardly move. The comparison of the orders allows for it."]}}